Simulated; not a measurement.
{"formula": "Np2ZrS6", "space_group": "C2/m", "property": "electric field gradients and quadrupole couplings", "method": {"name": "r²SCAN+rVV10", "program": "dft", "known_error": "In our tests on 74 crystals, none a known magnet or with a U, 83 quadrupole couplings lay typically 10% from the measured ones, but small ones can be far off, and in four salts with nearly degenerate d orbitals Fe's Mössbauer splittings were mostly 1.6 to 3 times too large."}, "notes": ["The gradients are for atoms at rest. Vzz is the tensor's principal value of largest size. A coupling is the size of eQVzz/h, for the isotope's tabulated quadrupole moment Q (Stone, IAEA, INDC(NDS)-0833, 2021). A site's number counts its element's sites in the structure's order.", "Spin–orbit coupling is left out, which can move the gradients at and beside Np. In our tests it moved some heavy elements' by next to nothing, and Bi's in Bi₂Se₃ by over half.", "The gradients are those of the magnetic state, whose order, uneven filling of the orbitals or slight distortion can give a site a gradient or an asymmetry that the structure's symmetry forbids. Where it makes a site's atoms differ, the largest is given. An NQR line leaves out the hyperfine field of that order, which would split it.", "The remaining notes are on the crystal's structure and ground state.", "A partly filled 5f shell has several states in r²SCAN, and a calculation can end in one that is up to 0.1 eV per atom above the lowest, with another gap and another ranking of the magnetic orders.", "The ground state's moments on neptunium are the spins alone, without the orbital moments that spin–orbit coupling brings. The real moments on neptunium, and their order, may be quite different, or they may vanish.", "r²SCAN puts the filled 5f levels of neptunium too high and the empty ones too low, so the real gap may be much wider than r²SCAN's.", "r²SCAN+rVV10 can choose the wrong magnetic order, or give one to a crystal that really has none."], "caution": "The crystal's structure or ground state is in some doubt; see the notes after the results.", "structure": {"cell": {"a": 15.441, "b": 3.957, "c": 7.005, "beta": 90.8}, "sites": [["Np", "4i", 0.3108, 0, 0.7289], ["Zr", "2a", 0, 0, 0], ["S", "4i", 0.1653, 0, -0.0023], ["S", "4i", 0.1616, 0, 0.5177], ["S", "4i", 0.4867, 0, 0.7603]], "relaxed_in": "r²SCAN+rVV10", "starting_structure": "a calculated one from the Alexandria database"}, "values": {"sites": {"Np": {"Vzz_1e21_V_per_m2": null}, "Zr": {"Vzz_1e21_V_per_m2": 3.52, "asymmetry": 0.24, "isotope": "91Zr", "quadrupole_coupling_size_MHz": 15.0, "highest_NQR_line_MHz": 4.44}, "S1": {"Vzz_1e21_V_per_m2": -0.9, "asymmetry": 0.2, "Vzz_axis": "along b", "isotope": "33S", "quadrupole_coupling_size_MHz": 1.51, "highest_NQR_line_MHz": 0.762}, "S2": {"Vzz_1e21_V_per_m2": 0.61, "asymmetry": 0.1, "Vzz_axis": "at 48° to its shortest bond (to Np)", "isotope": "33S", "quadrupole_coupling_size_MHz": 1.02, "highest_NQR_line_MHz": 0.512}, "S3": {"Vzz_1e21_V_per_m2": -1.7, "asymmetry": 0.33, "Vzz_axis": "along c", "isotope": "33S", "quadrupole_coupling_size_MHz": 2.85, "highest_NQR_line_MHz": 1.45}}}, "ground_state": {"method": "r²SCAN+rVV10", "program": "dft", "energy_above_hull_meV_per_atom": 88, "magnetic_order": "antiferromagnetic", "kind_of_order_is_decided_in_this_method": false}, "notes_on_the_results": {"notes": ["In 10²¹ V/m², Vzz comes out as +14.4 (asymmetry 0.60) at Np. That isn't given as a value, since the f shell may be partly filled, and this calculation can't be relied on for which of its orbitals are filled.", "By Löwdin's projections, S1's p orbital along the axis of Vzz holds 1.54 electrons, and the two across it 1.52 each on average; S2's p orbital along the axis of Vzz holds 1.48 electrons, and the two across it 1.48 each on average; S3's p orbital along the axis of Vzz holds 1.56 electrons, and the two across it 1.52 each on average. These counts move charge from anions to cations, so they compare only between sites with like neighbours, and to about 0.03 electron. In our tests an imbalance of under 0.2 electron followed the gradient poorly.", "The remaining notes are on the crystal's structure and ground state.", "The crystal's relaxation moved far from the starting structure.", "The crystal's strongest bonds, judged by their lengths, formed layers before its relaxation, and now form a three-dimensional network.", "The magnetic order is undecided, since the lowest states are too close to rank with confidence.", "The gap depends on the order: in r²SCAN+rVV10 and on the same k-points, another state, with a net moment of 6.0 μB per formula unit, has a gap that is 0.16 eV narrower."]}, "run_times": {"this_property": ["r²SCAN+rVV10 single point with electric field gradients (18 atoms, 96 k-points, spin-polarised): 2.4 min on 16 vCPUs (Intel Xeon).", "r²SCAN+rVV10 single point (18 atoms, 96 k-points, spin-polarised): 2.2 min on 16 vCPUs (Intel Xeon).", "Together these used 74 vCPU-minutes."]}}